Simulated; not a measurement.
{"formula": "Na2MgZr2Se6", "space_group": "C2/m", "property": "effective masses", "method": {"name": "r²SCAN+rVV10 without spin–orbit coupling or phonons, as the bare bands' conductivity masses, averaged over each edge's carriers at 300 K", "program": "The DFT code and BoltzTraP2 26.3.1", "known_error": "In our tests against HSE06 with spin–orbit coupling, r²SCAN's mean masses were 8% off for the electrons of 12 semiconductors and 13% off for the holes of nine, which were mostly too light."}, "notes": ["A carrier's mass is the harmonic mean over directions.", "The distance to the next band is the least at one k-point, among the states within 0.1 eV of the edge.", "Coordinates of k are in the reciprocal axes of the conventional cell.", "The remaining notes are on the crystal's structure and ground state.", "The gap in r²SCAN+rVV10 is typically 20 to 30% too narrow, by our tests."], "values": {"electron_mass_mₑ": 0.74, "electron_masses_by_direction_mₑ": {"along b": 0.4, "at 10° from [101]": 0.8, "at 5° from [10−1]": 3.0}, "electron_density_of_states_mass_mₑ": 1.1, "effective_density_of_conduction_states_at_300_K_per_cm3": 2.9e+19, "conduction_bottom_at": "zone-boundary point k = (0, 1, 0)", "distance_to_the_next_conduction_band_eV": 0.32, "hole_mass_mₑ": 0.6, "hole_masses_by_direction_mₑ": {"along b": 0.41, "along a": 0.41, "normal to the ab plane": 6.8}, "hole_density_of_states_mass_mₑ": 1.5, "effective_density_of_valence_states_at_300_K_per_cm3": 4.4e+19, "valence_top_at": "Γ", "distance_to_the_next_valence_band_eV": 0.0}, "structure": {"cell": {"a": 6.685, "b": 11.645, "c": 7.262, "beta": 107.81}, "sites": [["Na", "4g", 0, 0.1649, 0], ["Mg", "2c", 0, 0, 0.5], ["Zr", "4h", 0, 0.3332, 0.5], ["Se", "4i", 0.2658, 0, 0.2785], ["Se", "8j", 0.2432, 0.1691, 0.722]], "relaxed_in": "r²SCAN+rVV10", "starting_structure": "a calculated one from the Alexandria database"}, "ground_state": {"method": "r²SCAN+rVV10", "program": "dft", "energy_above_hull_meV_per_atom": 3, "magnetic_order": "none"}, "notes_on_the_results": {"notes": ["Two bands meet at the valence top, to within 5 meV."]}, "run_times": {"this_property": ["r²SCAN+rVV10 single point with band energies, 6 runs (11 atoms, 36 k-points): from 8 s (bands at 105 k-points) to 29 s (bands at 320 k-points) on 16 vCPUs, summing to 92 s.", "BoltzTraP2, band interpolation and Boltzmann transport (11 atoms, 6 bands, 687 irreducible k-points): 29 s on 4 vCPUs (Intel Xeon).", "Together these used 26 vCPU-minutes."]}}